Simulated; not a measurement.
{"formula": "Sc12Ir3Br16", "space_group": "P-1", "property": "band gap", "method": {"name": "HSE06, without phonons or spin–orbit coupling", "program": "dft", "known_error": "We have no test on such magnets, and in our tests on 44 magnetic insulators of 3d metals HSE06 missed the measured gap by 0.7 eV on average."}, "notes": ["In our tests on eight semiconductors of Ru or Ir, HSE06's gaps were 0.3 eV wider than measured on average, and r²SCAN's were the nearer in six.", "HSE06 with spin–orbit coupling isn't set up here for magnets.", "Spin–orbit coupling, which is left out, may change this gap.", "The remaining notes are on the crystal's structure and ground state.", "The ground state's band edges weren't searched for again with spin–orbit coupling, so its gap with that may be too wide. The ground state's two gaps alone don't show whether spin–orbit coupling has inverted the bands.", "Without a U, r²SCAN+rVV10 can turn an insulating oxide or halide with moments into a metal.", "r²SCAN+rVV10 can give a metal moments that are too large, or that the real one lacks, and can choose the wrong order."], "caution": "The crystal's structure or ground state is in some doubt; see the notes after the results.", "values": {"band_gap_eV": 0.21, "gap_type": "direct", "valence_top_at": "Γ", "conduction_bottom_at": "Γ", "least_direct_gap_eV": 0.21, "band_gap_with_spin_orbit_eV": null, "sizes_of_the_largest_moments_within_atomic_spheres_μB": {"Sc": 0.15}}, "structure": {"cell": {"a": 8.873, "b": 10.497, "c": 11.184, "alpha": 116.48, "beta": 102.13, "gamma": 101.84}, "sites": [["Sc", "2i", 0.0771, 0.7451, 0.844], ["Sc", "2i", 0.1379, 0.0367, 0.811], ["Sc", "2i", 0.2247, 0.9637, 0.1893], ["Sc", "2i", 0.286, 0.2564, 0.1561], ["Sc", "2i", 0.3947, 0.8401, 0.7477], ["Sc", "2i", 0.4546, 0.7902, 0.0236], ["Ir", "1a", 0, 0, 0], ["Ir", "2i", 0.3405, 0.0004, 0.999], ["Br", "2i", 0.0637, 0.7441, 0.5947], ["Br", "2i", 0.0771, 0.914, 0.3552], ["Br", "2i", 0.1621, 0.6569, 0.0369], ["Br", "2i", 0.1989, 0.4963, 0.296], ["Br", "2i", 0.3107, 0.3429, 0.9571], ["Br", "2i", 0.331, 0.569, 0.739], ["Br", "2i", 0.4009, 0.2574, 0.4053], ["Br", "2i", 0.4453, 0.0655, 0.6838]], "relaxed_in": "r²SCAN+rVV10", "starting_structure": "a calculated one from the Materials Project"}, "ground_state": {"method": "r²SCAN+rVV10", "program": "dft", "energy_above_hull_meV_per_atom": 0, "band_gap_eV": 0.0, "band_gap_with_spin_orbit_eV": 0.06, "magnetic_order": "ferromagnetic", "kind_of_order_is_decided_in_this_method": false}, "notes_on_the_results": {"notes": ["Both edges belong to the minority spin.", "The remaining notes are on the crystal's structure and ground state.", "The magnetic order is undecided, since a rougher run with opposed spins, which are slight within the atomic spheres, ended near or below parallel spins and wasn't followed up.", "The ground state's Fermi level lies less than 0.1 eV below a gap of about 0.9 eV, with 1 hole between them for every 31 atoms."]}, "run_times": {"this_property": ["HSE06 single point with band energies, 2 runs (31 atoms, 8 k-points, spin-polarised): 1.8 min (bands at 7 k-points) and 2.2 min (bands at 8 k-points) on 32 vCPUs (AMD EPYC).", "PBEsol+U single point (31 atoms, 8 k-points, spin-polarised): 34 s on 4 vCPUs (AMD EPYC).", "HSE06 single point (31 atoms, 8 k-points, spin-polarised): 74 s on 32 vCPUs (AMD EPYC).", "Together these used 2.8 vCPU-hours."]}}